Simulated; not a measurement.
{"formula": "Mo3MnB4", "space_group": "Pm", "property": "relaxed structure and formation energy", "method": {"name": "r²SCAN", "program": "dft", "known_error": "On magnetic metals in our tests, it missed measured formation enthalpies by 0.08 eV per atom and volumes by 2% on average. Its competing phases and elements may have used any of our builds. Put on one zero, their energies agreed within 0.13 meV per atom in nine of ten, but about one magnetic run in fifty ended in another state."}, "notes": ["A learned potential took the relaxation's first steps, and DFT finished it. No distortion of lower symmetry was looked for, except any that an order of spins or orbitals brings, so the crystal may be unstable against one.", "The hull is built from a list of measured and predicted phases of these elements, in the same method. Most of those were relaxed by a learned potential and then loosely by DFT, which in a few left the potential's cell as it was.", "In our tests the cohesive energies of 22 transition metals missed by 0.4 eV per atom on average, and a compound carries its elements' errors in proportion.", "The states at the Fermi level are averaged over about 0.1 eV.", "A label such as Mo1 counts that element's sites, in the structure's order.", "The formation energy is relative to bcc Mo, antiferromagnetic δ-Mn (lower in r²SCAN than its usual form) and α-rhombohedral B.", "The relaxed crystal is itself among the listed phases, one from the Materials Project.", "r²SCAN can give a metal moments that are too large, or that the real one lacks, and can choose the wrong order."], "values": {"formation_energy_eV_per_atom": -0.48, "energy_above_hull_meV_per_atom": 31, "cohesive_energy_eV_per_atom": 6.09, "band_gap_eV": 0.0, "states_at_fermi_level_per_eV_per_atom": 0.35, "unenhanced_sommerfeld_coefficient_mJ_per_K2_per_mol_of_atoms": 0.83, "density_g_per_cm3": 8.0, "volume_Å3_per_atom": 10.02, "magnetic_order": "antiferromagnetic", "kind_of_order_is_decided_in_this_method": true, "net_moment_μB_per_formula_unit": 0.0, "dimensions_of_bonding": 3, "is_polar": true, "nearest_neighbours_Å": {"B–B": 1.83, "Mn–B": 2.27, "Mo–B": 2.29}, "neighbours": {"Mo1": "7 B at 2.31 to 2.42 Å, 2 Mn at 2.81 Å and 8 Mo at 2.82 to 3.19 Å", "Mo2": "7 B at 2.29 to 2.44 Å, 4 Mn (2 at 2.81 and 2 at 2.83 Å) and 6 Mo at 2.83 to 3.19 Å", "Mo3": "7 B (6 at 2.32 and 1 at 2.47 Å), 8 Mo at 2.82 to 3.05 Å and 2 Mn at 3.16 and 3.17 Å", "Mn": "7 B at 2.27 to 2.48 Å, 8 Mo at 2.81 to 3.17 Å and 2 Mn at 3.05 Å", "B1, B2 and B3": "2 B at 1.83 Å (113° apart), 2 Mn at 2.27 to 2.48 Å and 5 Mo at 2.29 to 2.44 Å", "B4": "2 B at 1.83 Å (113° apart), 6 Mo at 2.30 to 2.47 Å and 1 Mn at 2.31 Å"}, "lowest_mixture_of_other_formulas": [{"formula": "MoB", "space_group": "I4_1/amd", "share_of_atoms": 0.75, "formation_energy_eV_per_atom": -0.525, "structure_is_from": "the Materials Project"}, {"formula": "MnB", "space_group": "Pnma", "share_of_atoms": 0.25, "formation_energy_eV_per_atom": -0.468, "structure_is_from": "the Materials Project"}], "energy_above_that_mixture_meV_per_atom": 31}, "structure": {"cell": {"a": 4.444, "b": 3.046, "c": 6.332, "beta": 110.67}, "sites": [["Mo", "1a", 0, 0, 0], ["Mo", "1a", -0.0019, 0, 0.4956], ["Mo", "1b", 0.4239, 0.5, 0.8531], ["Mn", "1b", 0.4232, 0.5, 0.3526], ["B", "1a", 0.5832, 0, 0.1479], ["B", "1a", 0.5854, 0, 0.6385], ["B", "1b", 0.8266, 0.5, 0.2072], ["B", "1b", 0.8291, 0.5, 0.7019]], "relaxed_in": "r²SCAN", "before_relaxation": {"source": "a calculated one from the Materials Project", "space_group": "Pm", "cell": {"a": 4.483, "b": 3.06, "c": 6.236, "beta": 110.32}, "sites": [["Mo", "1a", 0, 0, 0], ["Mo", "1a", 0.0041, 0, 0.4908], ["Mo", "1b", 0.4177, 0.5, 0.849], ["Mn", "1b", 0.437, 0.5, 0.3537], ["B", "1a", 0.578, 0, 0.1502], ["B", "1a", 0.5837, 0, 0.6292], ["B", "1b", 0.8205, 0.5, 0.205], ["B", "1b", 0.824, 0.5, 0.6963]]}}, "notes_on_the_results": {"notes": ["Another structure of this formula, one built by analogy with a form of W₃MnB₄, in space group Pmm2, lies 20 meV per atom below the crystal. That structure has a formation energy of −0.500 eV per atom and 9.9 Å³ per atom, and is listed with 8 atoms in its primitive cell. On its own mesh of k-points, that structure's gap is zero in r²SCAN."]}, "run_times": {"relaxation_and_ground_state": ["The learned potential PET-OMat, first guess at the structure, which DFT may not use (8 atoms): 9 s on 4 vCPUs (AMD EPYC).", "r²SCAN single point (8 atoms, 120 k-points, spin-polarised): 8 s on 4 vCPUs (Intel Xeon 6975P-C).", "r²SCAN single point (8 atoms, 1,080 k-points, spin-polarised): 21 s on 16 vCPUs (AMD EPYC).", "r²SCAN relaxation (8 atoms, 480 k-points, spin-polarised, 6 steps): 11 s on 16 vCPUs (AMD EPYC).", "r²SCAN single point, 7 runs (8 atoms, light settings): from 13 s (378 k-points, spin-polarised) to 34 s (420 k-points, spin-polarised) on 4 vCPUs, summing to 2.2 min.", "r²SCAN single point, 12 runs (spin-polarised): from 7 s (16 atoms, 216 k-points, light settings) to 77 s (32 atoms, 308 k-points) on 16 vCPUs, summing to 4.2 min.", "r²SCAN relaxation, 2 runs (spin-polarised, 5 steps): 25 s (16 atoms, 240 k-points) and 80 s (32 atoms, 120 k-points) on 16 vCPUs.", "r²SCAN single point with band energies (16 atoms, 616 k-points, bands at 406 k-points, spin-polarised): 40 s on 16 vCPUs (AMD EPYC).", "Together these used 2.1 vCPU-hours."]}}